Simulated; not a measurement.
{"step": "Rh(acac)(CO)2* → Rh(CH3C(O)CHC(CH2)O)(CO)2* + H*", "covered_by": "NH*, 14 in the cell, or 7.9 a nm²", "abbreviations": {"acac": "acetylacetonate, C5H7O2"}, "face": "Rh(211)", "about": "Part of a network of reactions for the thermal atomic layer deposition of Rh on itself. The slab was cut from the crystal at rev-vdW-DF2's lattice (a = 3.811 Å), and is 8.4 Å thick, with its lowest 50% of atoms held. It has (111) terraces three atoms wide, between (100) steps. In rev-vdW-DF2's tests of this slab with Cl, CO and an adatom, a finer k-mesh than the energies' moved an energy of adsorption by up to 0.02 eV (1.3%), a wider cell (where the site was the same) by 0.006 eV (0.4%), and more held layers by 0.03 eV (1.7%), where the percentages are of those energies' mean size. The clean slab has no moment in rev-vdW-DF2, but r²SCAN+rVV10 has a magnetic state that is 2 meV an atom lower, which isn't used.", "method": "Plane-wave PAW DFT in our DFT code. rev-vdW-DF2 made the structures and vibrations, from starts that learned potentials proposed, and r²SCAN+rVV10, optB88-vdW and RPBE are single points on those structures. optB88-vdW is close kin to rev-vdW-DF2, so their agreement shows little. RPBE has no dispersion, so it binds large fragments too weakly, to the slab and to each other. A star marks what is adsorbed. Energies are electronic, with no zero-point energy unless they say so. PET-MAD ran with D3 dispersion. The slab is Rh120, with its lowest 60 atoms held, in a cell of 1.78 nm² by 27.5 Å, with a dipole correction. Its k-mesh is 2×2 shifted for structures and 2×2 shifted for energies, which are extrapolated from a Gaussian smearing of 0.2 eV. Each energy had a search for lower electronic states. rev-vdW-DF2's also tested for a magnet, and the other methods have spin only where it found one. In a bond or a structure the slab's atoms are marked (s) and the layer's (l), and z is from the slab's highest atom under the layer alone. Atoms count as bonded within 1.22 times the sum of their covalent radii plus 0.1 Å, and hollows of different stacking aren't told apart. Wavenumbers are with the slab held still, so by the reduced mass the stretch of a bond to one of its atoms is too low, by up to about half where that atom is much the lighter. The layer is held still too, so the stretch of a heavy atom's bond to one of its light atoms can be several times too low. The layer's copies are spectators, and whatever the equation names is added to them. Every structure has that same count, which stay whole on the slab but are arranged anew, and its energy is taken against the layer alone, as its own search arranged it, which needn't be the lowest way. What is added can squeeze the spectators into the rest of a small cell, which can cost more than on a wide face at this coverage. Only a metal atom that is added, bare or in a complex, may bond to spectators, and not if one of its ligands is their like. Any other bond to one counts as another species, and so as another step. Whether such a layer would form, or last at a process's temperature, isn't tested here. Each reactant and product is at its lowest found, in a cell of its own with the whole layer. But Rh(acac)(CO)2* was sought by landing the free molecule, so a lower form may lie behind a barrier. A path may pass through such a form, and the values still count from the given one.", "the_layer_alone_in_rev-vdW-DF2": {"copies_by_their_bonds": {"N to 3 Rh": 10, "N to 4 Rh": 4}}, "search": "The learned potential PET-MAD began 18 scans and 40 guesses with the bonds half made, tried tops in 112 further arrangements of the spectators, and refined the lowest. DFT tried 3 of its lowest paths, and a lower one may exist. Moves between sites, of the spectators too, are taken to be faster than the step.", "known_errors": ["Against 15 barriers of small molecules on Ru, Rh, Ir and NiAl, derived from measurements (three are those of functionals that match molecular beams, one of them RPBE), the mean absolute error was 0.41 eV (46% of the mean size) in rev-vdW-DF2, 0.50 (55%) in r²SCAN+rVV10, 0.35 (39%) in optB88-vdW and 0.16 (18%) in RPBE. On average rev-vdW-DF2 put the 7 from the gas 0.56 eV (77%) too low, the 5 splittings on the surface 0.29 eV (31%) too low and the 3 recombinations 0.28 eV (22%) too high. In rev-vdW-DF2, 29 differences between them of over 0.2 eV (0.87 on average) were 58% off, and 86% had the right sign. So rev-vdW-DF2 missed our pass mark (0.2 eV and 25%, with differences under 50% off and 85% right in sign). RPBE met it. Trends between faces are barely tested. No measured case had a halogen, a precursor or a large ligand, or was on Mo or a silicide.", "In all 26 whole reactions that were checked against tabulated enthalpies (of metal halides, carbonyls and RuO₄), all four methods put the way from the gaseous precursor to the film too far uphill, by a mean 1.6 to 1.9 eV a molecule (47% to 57% of the mean size). Their spread doesn't show this error, and how it's shared among the steps is unknown.", "That check is of clean faces. Among spectators only two values were checked, water's binding among O on Ru and CO's barrier to burning among O on Rh (with 0.44 of a layer, against the measured 0.5), and the mean absolute error was 0.18 eV (20% of the mean size) in rev-vdW-DF2, 0.33 (37%) in r²SCAN+rVV10, 0.18 (21%) in optB88-vdW and 0.27 (30%) in RPBE. These are too few for a pass.", "A lower arrangement may exist. A fragment that is no step's reactant has seldom had such a start.", "Of 161 random states and tops on covered faces, a search twice as long from another seed found one lower by over 0.1 eV for 29 (18%), by 1.12 eV at most, and only a higher one for 25. It found one for 1 of the 2 that had none.", "In 14 random cases with no spin in the narrower cells, VASP's r²SCAN+rVV10 gave the saddles' heights over their two ends within 0.008 eV of this program's on average (1.0% of their mean size), and 0.04 eV at worst."], "outcome": "The top is a saddle that was converged on DFT's forces, with a negative curvature along its mode. DFT relaxations from its two sides gave the structures before and after it. Those could stop at 0.05 eV/Å, so either may be a shelf and no true minimum.", "top_above_the_reactants_eV": {"covered": {"rev-vdW-DF2": 1.45, "r²SCAN+rVV10": 1.39, "optB88-vdW": 1.71, "RPBE": 2.08, "range": "0.69 eV, 42% of their mean size (0.32 eV without RPBE)"}, "clean": {"rev-vdW-DF2": 0.53, "r²SCAN+rVV10": 0.47, "optB88-vdW": 0.67, "RPBE": 0.84}}, "top_above_the_free_molecule_eV": {"covered": {"rev-vdW-DF2": -0.38, "r²SCAN+rVV10": -0.86, "optB88-vdW": -0.34, "RPBE": 2.09, "range": "2.95 eV, 322% of their mean size (0.52 eV without RPBE)", "signs": "differ, but only by RPBE's"}, "clean": {"rev-vdW-DF2": -3.59, "r²SCAN+rVV10": -4.3, "optB88-vdW": -3.4, "RPBE": -0.84}}, "rise_of_the_top_from_the_clean_face_eV": {"rev-vdW-DF2": 3.22, "r²SCAN+rVV10": 3.44, "optB88-vdW": 3.06, "RPBE": 2.94, "range": "0.50 eV, 16% of their mean size (0.38 eV without RPBE)", "signs": "agree"}, "entrance": "PET-MAD pressed the molecule through the layer onto the slab and lifted it off in several ways, and DFT relaxed only the highest point of the lowest one or two, with the height of its centre held and springs that keep its bonds from stretching far, which can raise it. A point whose layer then moved by over 0.8 Å is passed over, so the easiest way in may be lower. It lay 2.8 Å from the slab, and at -0.77 eV against the free molecule in rev-vdW-DF2. So no clear barrier over the gas was seen, but the potential may hide one further in.", "rates": {"about": "By transition-state theory, at kT/h over the highest in free energy of the top and the two sides, with no tunnelling, diffusion or count of equivalent paths. Where two fragments meet, a constant is per site, and is to be multiplied by both coverages. The adsorbate's atoms vibrate harmonically on a rigid slab, with imaginary modes and those under 50 cm⁻¹ raised to that, which understates the entropy of what is loosely bound. They leave out the layer's own vibrations and the entropy of its arrangements. The products apart have no energy here, so no rise to them is counted.", "°C": [200, 300, 400], "forward": {"rev-vdW-DF2_zero_point_change_to_the_top_eV": -0.17, "rev-vdW-DF2_prefactor_over_the_top_at_300_°C_per_s": "6.4e+11", "log10_rate_constant_per_s": {"rev-vdW-DF2": [-1.9, 0.5, 2.2], "r²SCAN+rVV10": [-1.3, 1.1, 2.7], "optB88-vdW": [-4.7, -1.8, 0.3], "RPBE": [-8.6, -5.0, -2.5], "range": [7.3, 6.1, 5.2], "range_without_RPBE": [3.4, 2.9, 2.4]}}, "from_the_gas": {"about": "Of an ideal gas that is trapped at every collision, and then either leaves or takes this step, on 15 sites a nm². It assumes a free way to where the path begins, which may be a ready hole in the layer, so the real chance may be orders of magnitude lower.", "collisions_per_site_and_s_at_10_Pa": [5000.0, 4600.0, 4200.0], "log10_chance_per_collision_if_the_way_in_is_free": {"rev-vdW-DF2": [-1.6, -2.4, -3.0], "r²SCAN+rVV10": [0.0, 0.0, -0.1], "optB88-vdW": [-1.9, -2.7, -3.3], "RPBE": [-27.9, -24.1, -21.5], "range": [27.9, 24.1, 21.4], "range_without_RPBE": [1.9, 2.7, 3.2]}}}, "in_rev-vdW-DF2": {"apart": {"Rh(acac)(CO)2*": "Rh to 2 Rh; C to 1 Rh (×2)"}, "along_the_path": {"before": {"eV_against_the_top_on_the_structures_mesh": -1.41, "parting_C2–H5_Å": 1.11, "bonded": "Rh to 3 Rh; C to 1 Rh (×2)"}, "top": {"eV_against_the_top_on_the_structures_mesh": 0.0, "parting_C2–H5_Å": 1.68, "bonded": "Rh to 3 Rh; C to 1 Rh (×3); H to 1 Rh"}, "after": {"eV_against_the_top_on_the_structures_mesh": -0.67, "parting_C2–H5_Å": 3.13, "bonded": "Rh to 3 Rh; C to 1 Rh (×3); H to 3 Rh"}}, "at_the_top": {"bonds_to_the_slab_Å": {"Rh1–Rh(s)": [2.73, 2.73, 3.08], "C2–Rh(s)": [2.42], "H5–Rh(s)": [1.67], "C16–Rh(s)": [1.97], "C18–Rh(s)": [2.0]}, "own_bonds_Å": {"C2–C6": 1.48, "Rh1–O7": 2.17, "C6–O7": 1.29, "C6–C8": 1.42, "C8–C10": 1.4, "C10–C11": 1.51, "Rh1–O15": 2.12, "C10–O15": 1.29, "Rh1–C16": 1.97, "C16–O17": 1.19, "Rh1–C18": 1.96, "C18–O19": 1.19}, "bader_charge_e": -0.84, "bader_charges_e": {"Rh1": 0.61, "C2": -0.13, "C6": 0.74, "O7": -1.11, "C8": -0.08, "C10": 0.72, "C11": 0.02, "O15": -1.11, "C16": 0.81, "O17": -1.11, "C18": 0.8, "O19": -1.12}, "work_function_eV": {"the_layer_alone": 3.48, "with_it": 4.05}, "wavenumbers_cm-1": "964i 48 55 68 78 94 105 116 123 161 174 190 218 226 239 244 253 276 390 399 403 413 432 442 486 502 548 559 575 657 711 762 790 902 926 964 1006 1008 1047 1164 1232 1340 1374 1399 1415 1423 1469 1490 1650 1732 1769 2919 2996 2999 3048 3081 3095", "to_the_nearest_spectators_Å": ["O7–H(l) 1.72", "O15–H(l) 1.83", "O19–H(l) 2.05"], "structure_Å": "Rh1 0.00 0.00 2.03; C2 -3.99 -1.85 2.30; H3 -4.92 -1.67 2.86; H4 -3.65 -2.89 2.34; H5 -4.24 -1.02 0.86; C6 -2.92 -0.89 2.64; O7 -1.70 -1.28 2.47; C8 -3.27 0.42 3.07; H9 -4.33 0.61 3.24; C10 -2.40 1.49 3.27; C11 -2.95 2.82 3.73; H12 -2.91 3.53 2.89; H13 -2.33 3.22 4.54; H14 -3.99 2.74 4.07; O15 -1.13 1.50 3.02; C16 1.16 -1.58 1.85; O17 1.50 -2.38 2.66; C18 1.60 1.11 1.80; O19 2.56 1.44 2.43; Rh(s) -1.07 -0.16 -0.85; Rh(s) 0.90 1.56 -0.02; Rh(s) 1.43 -1.07 -0.03; Rh(s) -5.04 -2.31 0.17; H(l) -1.94 -1.96 0.91; H(l) -0.77 2.67 1.66; H(l) 3.66 2.29 0.93"}}, "notes": ["Rh(acac)(CO)2* is bound differently on the clean face (Rh to 5 Rh; C to 1 Rh (×4); O to 1 Rh), so the two faces' values are of unlike states.", "The two faces' tops are bound in unlike ways, so their difference includes a change of path."], "doubts": ["Some of these results are doubtful; see the notes after them."], "notes_on_the_results": {"doubts": ["In rev-vdW-DF2 1 of 4 starts of Rh(acac)(CO)2* on the clean face didn't stay as they were. The lowest of those became Rh(CO)2* + acac*, 0.12 eV above the given state, which may be short-lived."]}, "run_times": ["a search for a fragment's layers with the learned potential PET-MAD (200 atoms): 6,459 s on 16 vCPUs (Intel Xeon).", "anneals by molecular dynamics, and relaxations with a learned potential, and not DFT (148 atoms): 104 s on one shared H100.", "relaxations with a learned potential, and not DFT (148 atoms): 1 s on one shared H100.", "rev-vdW-DF2 relaxation of a slab in our DFT code, 4 runs (148 atoms): 178 to 219 s each on 16 vCPUs (AMD EPYC).", "rev-vdW-DF2 single point on a slab in our DFT code, with a search for lower electronic states, 4 runs (148 to 167 atoms): 104 to 732 s each on 16 vCPUs (AMD EPYC).", "a search for a fragment's poses with the learned potential PET-MAD (139 atoms): 3,002 s on 16 vCPUs (Intel Xeon).", "a search for a step's saddles with the learned potential PET-MAD, 2 runs (139 to 167 atoms): 1,036 to 5,506 s each on 16 vCPUs (AMD EPYC, Intel Xeon).", "a search for a fragment's poses among spectators with the learned potential PET-MAD (167 atoms): 2,249 s on 16 vCPUs (Intel Xeon).", "rev-vdW-DF2 search for a saddle and its ends in our DFT code, with the learned potential PET-MAD choosing the steps (167 atoms): 4,026 s on 16 vCPUs (AMD EPYC).", "r²SCAN+rVV10 single point on a slab in our DFT code, with a search for lower electronic states, 2 runs (148 to 167 atoms): 378 to 852 s each on 16 vCPUs (Intel Xeon).", "optB88-vdW single point on a slab in our DFT code, with a search for lower electronic states, 2 runs (148 to 167 atoms): 132 to 335 s each on 16 vCPUs (Intel Xeon).", "RPBE single point on a slab in our DFT code, with a search for lower electronic states, 2 runs (148 to 167 atoms): 94 to 97 s each on 16 vCPUs (AMD EPYC).", "rev-vdW-DF2 force constants of an adsorbate by finite differences in our DFT code, 4 runs (167 atoms): 2,001 to 4,465 s each on 16 vCPUs (AMD EPYC, Intel Xeon)."]}